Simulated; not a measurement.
{"formula": "AgHf(BO3)2", "space_group": "C2/c", "property": "relaxed structure and formation energy", "method": {"name": "r²SCAN", "program": "dft", "known_error": "On oxides and halides in our tests, it missed measured formation enthalpies by 0.07 eV per atom and volumes by 1% on average. Its competing phases and elements may have used any of our builds. Put on one zero, their energies agreed within 0.13 meV per atom in nine of ten, but about one magnetic run in fifty ended in another state."}, "notes": ["A learned potential took the relaxation's first steps, and DFT finished it. No distortion of lower symmetry was looked for, except any that an order of spins or orbitals brings, so the crystal may be unstable against one.", "The values with spin–orbit coupling rest on a further run, with no atom moved and the spins started along c. All the others leave it out.", "The hull is built from a list of measured and predicted phases of these elements, in the same method. Most of those were relaxed by a learned potential and then loosely by DFT, which in a few left the potential's cell as it was.", "In our tests the cohesive energies of 22 transition metals missed by 0.4 eV per atom on average, and a compound carries its elements' errors in proportion.", "A label such as O1 counts that element's sites, in the structure's order.", "The formation energy is relative to fcc Ag, hcp Hf, α-rhombohedral B and O₂ molecules.", "Our list of phases has no other structure of this formula, so none was compared.", "Its gap is called direct or indirect in the zone of the magnetic cell, which is twice as large as the crystal's primitive cell and folds its bands.", "r²SCAN can choose the wrong magnetic order, or give one to a crystal that really has none."], "caution": "Some of these results are doubtful; see the notes after them.", "values": {"formation_energy_eV_per_atom": -2.378, "energy_above_hull_meV_per_atom": 95, "cohesive_energy_eV_per_atom": 6.24, "band_gap_eV": 0.56, "gap_is_direct": false, "least_direct_gap_eV": 0.66, "density_g_per_cm3": 6.12, "volume_Å3_per_atom": 10.95, "magnetic_order": "antiferromagnetic", "kind_of_order_is_decided_in_this_method": true, "net_moment_μB_per_formula_unit": 0.0, "formation_energy_with_spin_orbit_eV_per_atom": -2.377, "band_gap_with_spin_orbit_eV": 0.56, "dimensions_of_bonding": 3, "is_polar": false, "nearest_neighbours_Å": {"B–O": 1.35, "Hf–O": 2.04, "Ag–O": 2.14}, "neighbours": {"Ag": "6 O (2 at 2.14, 2 at 2.42 and 2 at 2.48 Å, the nearest two 168° apart)", "Hf": "8 O (6 at 2.04 to 2.16 and 2 at 2.60 Å)", "B": "3 O (1 at 1.35, 1 at 1.37 and 1 at 1.39 Å)", "O1": "1 B at 1.39 Å and 2 Hf at 2.13 and 2.16 Å", "O2": "1 B at 1.37 Å, 2 Ag at 2.14 and 2.48 Å and 1 Hf at 2.60 Å", "O3": "1 B at 1.35 Å, 1 Hf at 2.04 Å (B–O–Hf 149°) and 1 Ag at 2.42 Å"}, "shortest_distances_of_other_pairs_Å": {"Hf–B": 2.84, "Hf–Hf": 3.51, "Ag–Hf": 3.65, "Ag–Ag": 3.71}, "lowest_mixture_of_other_formulas": [{"formula": "AgB2O4", "space_group": "I-42d", "share_of_atoms": 0.7, "formation_energy_eV_per_atom": -1.904, "structure_is_by_analogy": true}, {"formula": "HfO2", "space_group": "P2_1/c", "share_of_atoms": 0.3, "formation_energy_eV_per_atom": -3.802, "structure_is_from": "the Materials Project"}], "energy_above_that_mixture_meV_per_atom": 95}, "structure": {"cell": {"a": 7.279, "b": 9.804, "c": 6.509, "beta": 109.4}, "sites": [["Ag", "4e", 0, 0.0906, 0.25], ["Hf", "4e", 0, 0.5672, 0.25], ["B", "8f", 0.2429, 0.3395, 0.254], ["O", "8f", 0.0877, 0.3974, 0.0915], ["O", "8f", 0.1767, 0.0672, 0.5843], ["O", "8f", 0.2082, 0.2927, 0.7563]], "relaxed_in": "r²SCAN", "before_relaxation": {"source": "a calculated one from the Alexandria database", "space_group": "C2/c", "cell": {"a": 7.368, "b": 9.868, "c": 6.585, "beta": 109.43}, "sites": [["Ag", "4e", 0, 0.0894, 0.25], ["Hf", "4e", 0, 0.568, 0.25], ["B", "8f", 0.2435, 0.341, 0.253], ["O", "8f", 0.089, 0.3988, 0.0909], ["O", "8f", 0.1784, 0.0645, 0.5862], ["O", "8f", 0.203, 0.2902, 0.7544]]}}, "notes_on_the_results": {"notes": ["Through its 6 O, Ag shares edges with 2 Ag and 2 Hf, and corners with 2 Hf and 6 B. Through its 8 O, Hf shares edges with 2 Ag, 2 Hf and 2 B, and corners with 2 Ag and 4 B. Through its 3 O, B shares an edge with 1 Hf, and corners with 3 Ag and 2 Hf.", "Without a U, the gap in r²SCAN of a compound with moments on an open d shell can be several times too narrow."]}, "run_times": {"relaxation_and_ground_state": ["The learned potential PET-MAD, first guess at the structure, which DFT may not use (20 atoms): 16 s on 4 vCPUs (AMD EPYC).", "r²SCAN single point, 2 runs (20 atoms): 13 s (84 k-points, light settings) and 21 s (45 k-points, spin-polarised) on 4 vCPUs (AMD EPYC).", "r²SCAN single point, 16 runs (spin-polarised): from 8 s (20 atoms, 96 k-points, light settings) to 30 s (40 atoms, 48 k-points, light settings) on 16 vCPUs (AMD EPYC), summing to 5.2 min.", "r²SCAN relaxation, 2 runs (spin-polarised, 7 steps): 22 s (20 atoms, 84 k-points) and 43 s (40 atoms, 48 k-points) on 16 vCPUs (AMD EPYC).", "r²SCAN single point with band energies, 3 runs (40 atoms, spin-polarised): from 28 s (32 k-points, bands at 14 k-points) to 85 s (90 k-points, bands at 124 k-points) on 16 vCPUs (AMD EPYC), summing to 2.8 min.", "r²SCAN+SOC single point with band energies (40 atoms, 32 k-points, bands at 14 k-points): 79 s on 16 vCPUs (AMD EPYC).", "Together these used 2.8 vCPU-hours."]}}